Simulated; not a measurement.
{"step": "CH2C(O)CHCCHCH* → CH2C(O)CHCCHC* + H*", "face": "Rh(111)", "about": "Part of a network of reactions for the thermal atomic layer deposition of Rh on itself. The slab was cut from the crystal at rev-vdW-DF2's lattice (a = 3.811 Å), and is 6.6 Å thick, with its lowest 50% of atoms held. In rev-vdW-DF2's tests of this slab with Cl, CO and an adatom, a finer k-mesh than the energies' moved an energy of adsorption by up to 0.01 eV (0.6%), a wider cell (where the site was the same) by 0.04 eV (2.1%), and more held layers by 0.06 eV (3.0%), where the percentages are of those energies' mean size. The clean slab has no moment in rev-vdW-DF2, but r²SCAN+rVV10 has a magnetic state that is 3 meV an atom lower, which isn't used.", "method": "Plane-wave PAW DFT in our DFT code. rev-vdW-DF2 made the structures and vibrations, from starts that learned potentials proposed, and r²SCAN+rVV10, optB88-vdW and RPBE are single points on those structures. optB88-vdW is close kin to rev-vdW-DF2, so their agreement shows little, and RPBE has no dispersion, so it binds large fragments too weakly. A star marks what is adsorbed. Each fragment is alone in its cell on a clean face, where a film that grows is crowded and rough. Energies are electronic, with no zero-point energy unless they say so. The slab is Rh64, with its lowest 32 atoms held, in a cell of 1.01 nm² by 22.5 Å, with a dipole correction. Its k-mesh is 2×2 shifted for structures and 3×3 shifted for energies, which are extrapolated from a Gaussian smearing of 0.2 eV. Each energy had a search for lower electronic states. rev-vdW-DF2's also tested for a magnet, and the other methods have spin only where it found one. Wavenumbers are with the slab held still, so by the reduced mass the stretch of a bond to one of its atoms is too low, by up to about half where that atom is much the lighter. Reactants and products are each at their lowest found, and apart, from runs that aren't among those timed here. Atoms count as bonded within 1.22 times the sum of their covalent radii plus 0.1 Å, and hollows of different stacking aren't told apart.", "search": "The learned potential PET-MAD began 18 scans and 40 guesses with the bonds half made, and refined the lowest, which it also tried at 24 other places. Another learned potential climbed from 32 copies of the lowest tops. DFT tried 4 of the lowest paths, and a lower one may exist. Moves between sites and conformers are taken to be faster than the step. One calculator jumped between all these structures, which is the likely cause of any warning on its trajectory's energy.", "known_errors": ["Against 15 barriers of small molecules on Ru, Rh, Ir and NiAl, derived from measurements (three are those of functionals that match molecular beams, one of them RPBE), the mean absolute error was 0.41 eV (46% of the mean size) in rev-vdW-DF2, 0.50 (55%) in r²SCAN+rVV10, 0.35 (39%) in optB88-vdW and 0.16 (18%) in RPBE. On average rev-vdW-DF2 put the 7 from the gas 0.56 eV (77%) too low, the 5 splittings on the surface 0.29 eV (31%) too low and the 3 recombinations 0.28 eV (22%) too high. In rev-vdW-DF2, 29 differences between them of over 0.2 eV (0.87 on average) were 58% off, and 86% had the right sign. So rev-vdW-DF2 missed our pass mark (0.2 eV and 25%, with differences under 50% off and 85% right in sign). RPBE met it. Trends between faces are barely tested. No measured case had a halogen, a precursor or a large ligand, or was on Mo or a silicide.", "A random 162 steps were searched again on PET-MAD alone, about three times as hard and from another seed. In rev-vdW-DF2 its top was over 0.1 eV lower (about 14% of a typical barrier) in 24, and that much higher in 11. Only 10 of the lower ones were converged saddles that lead to the products, and those were at most 0.5 eV lower.", "As a test of the program alone, VASP made r²SCAN+rVV10 single points on the same structures for 1099 steps of smaller fragments without spin. Its barriers differed from our DFT code's by a mean 0.004 eV (0.6% of their mean size), and by at most 0.03."], "outcome": "The top is a saddle that was converged on DFT's forces, with a negative curvature along its mode. DFT relaxations from its two sides gave the structures before and after it. Those could stop at 0.05 eV/Å, so either may be a shelf and no true minimum.", "top_above_the_reactants_eV": {"rev-vdW-DF2": 0.53, "r²SCAN+rVV10": 0.51, "optB88-vdW": 0.59, "RPBE": 0.58, "range": "0.08 eV, 14% of their mean size (0.08 eV without RPBE)"}, "reaction_energy_eV": {"rev-vdW-DF2": 0.03, "r²SCAN+rVV10": -0.02, "optB88-vdW": 0.1, "RPBE": 0.07, "range": "0.12 eV, of values near zero (0.12 eV without RPBE)", "signs": "too near zero to tell"}, "rates": {"about": "By transition-state theory, at kT/h over the highest in free energy of the top and the two sides, with no tunnelling, diffusion or count of equivalent paths. Where two fragments meet, a constant is per site, and is to be multiplied by both coverages. The adsorbate's atoms vibrate harmonically on a rigid slab, with imaginary modes and those under 50 cm⁻¹ raised to that, which understates the entropy of what is loosely bound.", "°C": [200, 300, 400], "forward": {"rev-vdW-DF2_zero_point_change_to_the_top_eV": -0.13, "rev-vdW-DF2_prefactor_over_the_top_at_300_°C_per_s": "6.3e+12", "log10_rate_constant_per_s": {"rev-vdW-DF2": [8.6, 9.3, 9.9], "r²SCAN+rVV10": [8.7, 9.5, 10.0], "optB88-vdW": [7.8, 8.7, 9.4], "RPBE": [7.9, 8.8, 9.5], "range": [0.9, 0.8, 0.6], "range_without_RPBE": [0.9, 0.8, 0.6]}}, "backward": {"rev-vdW-DF2_zero_point_change_to_the_top_eV": -0.01, "rev-vdW-DF2_prefactor_over_the_top_at_300_°C_per_s": "1.1e+13", "log10_rate_constant_per_s": {"rev-vdW-DF2": [7.8, 8.8, 9.5], "r²SCAN+rVV10": [7.5, 8.5, 9.2], "optB88-vdW": [7.9, 8.8, 9.5], "RPBE": [7.7, 8.7, 9.4], "range": [0.4, 0.3, 0.3], "range_without_RPBE": [0.4, 0.3, 0.3]}}}, "in_rev-vdW-DF2": {"apart": {"CH2C(O)CHCCHCH*": "C to 3 Rh (×2); C to 1 Rh (×4); O to 1 Rh", "CH2C(O)CHCCHC*": "C to 3 Rh (×2); C to 1 Rh (×4); O to 1 Rh", "H*": "H to 3 Rh"}, "along_the_path": {"before": {"eV_against_the_top_on_the_structures_mesh": -0.54, "parting_C1–H2_Å": 1.11, "bonded": "C to 3 Rh (×2); C to 1 Rh (×4); O to 1 Rh"}, "top": {"eV_against_the_top_on_the_structures_mesh": 0.0, "parting_C1–H2_Å": 1.62, "bonded": "C to 3 Rh (×2); H to 1 Rh; C to 1 Rh (×4); O to 1 Rh"}, "after": {"eV_against_the_top_on_the_structures_mesh": -0.56, "parting_C1–H2_Å": 2.9, "bonded": "C to 3 Rh (×2); H to 3 Rh; C to 1 Rh (×4); O to 1 Rh"}}, "at_the_top": {"bonds_to_the_slab_Å": {"C1–Rh(s)": [1.95, 2.03, 2.07], "H2–Rh(s)": [1.63], "C3–Rh(s)": [2.17], "C5–Rh(s)": [2.05, 2.3, 2.49], "C6–Rh(s)": [2.14], "C8–Rh(s)": [2.53], "C9–Rh(s)": [2.15], "O12–Rh(s)": [2.04]}, "own_bonds_Å": {"C1–C3": 1.44, "C3–C5": 1.45, "C5–C6": 1.46, "C6–C8": 1.47, "C8–C9": 1.46, "C8–O12": 1.31}, "bader_charge_e": -0.88, "bader_charges_e": {"C1": -0.3, "C3": -0.05, "C5": -0.16, "C6": -0.1, "C8": 0.68, "C9": -0.11, "O12": -1.03}, "work_function_eV": {"clean": 5.43, "with_it": 4.85}, "d_band_centre_of_the_bonded_atoms_when_clean_eV": -1.77, "largest_move_of_a_slab_atom_Å": 0.24, "wavenumbers_cm-1": "777i 123 149 213 309 336 370 383 406 412 436 450 489 554 564 616 649 709 807 841 887 935 983 1062 1119 1157 1180 1287 1307 1348 1402 1842 2986 2992 3006 3071", "structure_Å": "C1 0.00 0.00 1.32; H2 1.31 0.80 1.85; C3 -1.14 0.37 2.11; H4 -1.07 1.10 2.92; C5 -2.43 -0.14 1.69; C6 -3.64 0.55 2.12; H7 -3.52 1.47 2.71; C8 -4.99 -0.04 2.12; C9 -6.17 0.81 2.24; H10 -6.00 1.82 2.63; H11 -7.03 0.30 2.70; O12 -5.15 -1.33 2.06; Rh(s) 0.14 -1.48 0.06; Rh(s) -1.29 0.98 0.03; Rh(s) 1.47 0.89 0.24; Rh(s) -2.57 -1.45 0.11; Rh(s) -3.95 0.95 0.04; Rh(s) -6.64 0.92 0.15; Rh(s) -5.30 -1.48 0.03"}}, "run_times": ["a search for a fragment's poses with the learned potential PET-MAD (76 atoms): 484 s on 16 vCPUs (AMD EPYC).", "a search for a step's saddles with the learned potential PET-MAD (76 atoms): 631 s on 16 vCPUs (AMD EPYC).", "rev-vdW-DF2 search for a saddle and its ends in our DFT code, with the learned potential PET-MAD choosing the steps, 2 runs (76 atoms): 766 to 1,931 s each on 16 vCPUs (Intel Xeon).", "rev-vdW-DF2 relaxation of a slab in our DFT code (64 atoms): 27 s on 16 vCPUs (AMD EPYC).", "rev-vdW-DF2 single point on a slab in our DFT code, with a search for lower electronic states, 3 runs (64 to 76 atoms): 21 to 394 s each on 16 vCPUs (AMD EPYC, Intel Xeon).", "r²SCAN+rVV10 single point on a slab in our DFT code, with a search for lower electronic states, 2 runs (64 to 76 atoms): 103 to 390 s each on 16 vCPUs (AMD EPYC, Intel Xeon).", "optB88-vdW single point on a slab in our DFT code, with a search for lower electronic states, 2 runs (64 to 76 atoms): 43 to 47 s each on 16 vCPUs (AMD EPYC).", "RPBE single point on a slab in our DFT code, with a search for lower electronic states, 2 runs (64 to 76 atoms): 26 to 42 s each on 16 vCPUs (AMD EPYC).", "searches for saddles and their ends with a learned potential, and not DFT (76 atoms): 11 s on one shared H100.", "rev-vdW-DF2 force constants of an adsorbate by finite differences in our DFT code, 2 runs (76 atoms): 600 to 632 s each on 16 vCPUs (AMD EPYC)."]}